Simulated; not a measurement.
{"formula": "CoMn4O8", "space_group": "C2/m", "property": "magnetic ground state among collinear orders", "method": {"name": "r²SCAN+U (U = 2.3 eV on Co and 1.7 eV on Mn)", "program": "dft", "known_error": "On oxides and halides with a U in our tests, it told rightly whether a magnet has a net moment or is an antiferromagnet in 158 of 184, missed measured ordered moments by 0.3 μB on average, and gave an order to 10 of 11 that really have none. Its competing phases and elements may have used any of our builds. Put on one zero, their energies agreed within 0.13 meV per atom in nine of ten, but about one magnetic run in fifty ended in another state."}, "notes": ["The moments are spins alone, and a site's is that within a sphere whose radius is about 0.4 of its atom's shortest bond.", "A label such as Mn1 counts that element's sites, in the structure's order."], "caution": "Some of these results are doubtful; see the notes after them.", "values": {"magnetic_order": "ferromagnetic", "kind_of_order_is_decided_in_this_method": false, "net_moment_μB_per_formula_unit": 15.0, "magnetisation_T": 1.19, "site_moments_μB": {"Co": 0.07, "Mn1": 3.54, "Mn2": 4.22, "Mn3": 2.69, "O1": -0.04, "O2": 0.05}, "list_of_orders": [{"order": "parallel spins", "energy_meV_per_magnetic_atom": 0}, {"order": "Co opposed to Mn (spins opposed in all of the Co–Mn1 pairs at 2.84 Å, none of the Mn3–Mn3 pairs at 2.84 Å, all of the Co–Mn3 pairs at 2.90 Å, none of the Mn1–Mn2 pairs at 4.12 Å and none at 4.33 Å) (2.9 μB on Co)", "energy_meV_per_magnetic_atom": 218}, {"order": "spins opposed in all of the Co–Mn1 pairs at 2.84 Å, none of the Mn3–Mn3 pairs at 2.84 Å, half of the Co–Mn3 pairs at 2.90 Å, none of the Mn1–Mn2 pairs at 4.12 Å and all at 4.33 Å (3.0 μB on Co)", "energy_meV_per_magnetic_atom": 231}, {"order": "spins opposed in all of the Co–Mn1 pairs at 2.84 Å, none of the Mn3–Mn3 pairs at 2.84 Å, all of the Co–Mn3 pairs at 2.90 Å, all of the Mn1–Mn2 pairs at 4.12 Å and all at 4.33 Å (3.0 μB on Co)", "energy_meV_per_magnetic_atom": 257}]}, "structure": {"cell": {"a": 10.13, "b": 5.683, "c": 5.975, "beta": 121.63}, "sites": [["Co", "2a", 0, 0, 0], ["Mn", "2b", 0, 0.5, 0], ["Mn", "2c", 0, 0, 0.5], ["Mn", "4e", 0.25, 0.25, 0], ["O", "4i", 0.2249, 0, 0.1885], ["O", "4i", 0.2464, 0, 0.7859], ["O", "8j", 0.0279, 0.2451, 0.8066]], "relaxed_in": "r²SCAN+U (U = 2.3 eV on Co and 1.7 eV on Mn)", "starting_structure": "a calculated one from the Alexandria database"}, "ground_state": {"method": "r²SCAN+U", "program": "dft", "energy_above_hull_meV_per_atom": 89}, "notes_on_the_results": {"notes": ["By their coarse meshes of k-points, the list's energies can be several meV off.", "In r²SCAN the crystal comes out ferrimagnetic instead.", "The pairs that O bridges at over 140° are Mn–O–Mn at 4.12 Å (164°) and 4.33 Å (168°).", "This is the lowest state found from 31 collinear starts. The list's distances and energies, per Mn, are from rougher runs with fewer k-points, on the structure relaxed from parallel spins. With the two compared states relaxed and with the full k-points, the best other state lies 139 meV per Mn higher. The list leaves out further states, from +237 up.", "The best other state, which lay at +218 meV per Mn in the rougher runs, has relaxed into a structure that differs from the ground state's by a strain of up to 2.8% and shifts of up to 0.10 Å. A start with parallel spins that is relaxed from there reaches no clearly lower form.", "The electrons with a U may settle in several states, and this is the lowest that a search found in this cell.", "It is a half-metal, with its gap in the minority spin.", "The crystal comes out as a metal with its U, which suits insulators: a U favours moments, and an order of charges or orbitals that would open a gap can be missed."]}}